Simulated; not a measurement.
{"formula": "Ag3Cd2GeO6", "space_group": "C2/m", "property": "relaxed structure and formation energy", "method": {"name": "r²SCAN", "program": "dft", "known_error": "On oxides and halides in our tests, it missed measured formation enthalpies by 0.07 eV per atom and volumes by 1% on average. Its competing phases and elements may have used any of our builds. Put on one zero, their energies agreed within 0.13 meV per atom in nine of ten, but about one magnetic run in fifty ended in another state."}, "notes": ["A learned potential took the relaxation's first steps, and DFT finished it. No distortion of lower symmetry was looked for, except any that an order of spins or orbitals brings, so the crystal may be unstable against one.", "The hull is built from a list of measured and predicted phases of these elements, in the same method. Most of those were relaxed by a learned potential and then loosely by DFT, which in a few left the potential's cell as it was.", "In our tests the cohesive energies of 22 transition metals missed by 0.4 eV per atom on average, and a compound carries its elements' errors in proportion.", "The states at the Fermi level are averaged over about 0.1 eV.", "A label such as Ag1 counts that element's sites, in the structure's order.", "The formation energy is relative to fcc Ag, hcp Cd, diamond Ge and O₂ molecules.", "Our list of phases has no other structure of this formula, so none was compared."], "caution": "Some of these results are doubtful; see the notes after them.", "values": {"formation_energy_eV_per_atom": -0.937, "energy_above_hull_meV_per_atom": 41, "cohesive_energy_eV_per_atom": 3.58, "band_gap_eV": 0.0, "states_at_fermi_level_per_eV_per_atom": 0.46, "unenhanced_sommerfeld_coefficient_mJ_per_K2_per_mol_of_atoms": 1.08, "density_g_per_cm3": 7.08, "volume_Å3_per_atom": 14.01, "magnetic_order": "none", "dimensions_of_bonding": 3, "is_polar": false, "nearest_neighbours_Å": {"Ge–O": 1.91, "Ag–O": 2.04, "Cd–O": 2.28}, "neighbours": {"Ag1": "2 O at 2.04 Å (180° apart) and 4 Ag at 3.12 Å", "Ag2": "2 O at 2.04 Å (180° apart) and 3 Ag (1 at 2.78 and 2 at 3.12 Å)", "Cd": "6 O at 2.28 Å [CdO₆ octahedron, angles 70 to 101°]", "Ge": "6 O at 1.91 Å [GeO₆ octahedron, angles 87 to 93°]", "O1": "1 Ge at 1.91 Å, 1 Ag at 2.04 Å and 2 Cd at 2.28 Å", "O2": "1 Ge at 1.91 Å, 1 Ag at 2.04 Å and 2 Cd at 2.28 Å"}, "shortest_distances_of_other_pairs_Å": {"Cd–Cd": 3.23, "Cd–Ge": 3.24, "Ag–Ge": 3.52, "Ag–Cd": 3.57}, "lowest_mixture_of_other_formulas": [{"formula": "Cd2GeO4", "space_group": "Pnma", "share_of_atoms": 0.583, "formation_energy_eV_per_atom": -1.568, "structure_is_from": "the Materials Project"}, {"formula": "Ag2O", "space_group": "Pn-3m", "share_of_atoms": 0.25, "formation_energy_eV_per_atom": -0.148, "structure_is_from": "the Materials Project"}, {"formula": "AgO", "space_group": "P2_1/c", "share_of_atoms": 0.167, "formation_energy_eV_per_atom": -0.156, "structure_is_from": "the Materials Project"}], "energy_above_that_mixture_meV_per_atom": 41}, "structure": {"cell": {"a": 5.591, "b": 9.773, "c": 6.462, "beta": 107.85}, "sites": [["Ag", "2a", 0, 0, 0], ["Ag", "4g", 0, 0.3578, 0], ["Cd", "4h", 0, 0.1669, 0.5], ["Ge", "2d", 0, 0.5, 0.5], ["O", "4i", 0.1547, 0, 0.3296], ["O", "8j", 0.0803, 0.3576, 0.3293]], "relaxed_in": "r²SCAN", "before_relaxation": {"source": "a calculated one from the Alexandria database", "space_group": "C2/m", "cell": {"a": 5.678, "b": 9.979, "c": 6.497, "beta": 106.29}, "sites": [["Ag", "2a", 0, 0, 0], ["Ag", "4g", 0, 0.3581, 0], ["Cd", "4h", 0, 0.1668, 0.5], ["Ge", "2d", 0, 0.5, 0.5], ["O", "4i", 0.1593, 0, 0.3293], ["O", "8j", 0.0874, 0.3578, 0.3309]]}}, "notes_on_the_results": {"notes": ["Through its 6 O, Cd shares edges with 3 Cd and 3 Ge. Through its 6 O, Ge shares edges with 6 Cd. That count leaves out Ag.", "No lower state came from starting with parallel or opposed spins.", "Its Fermi level lies about 0.2 eV below a gap of about 1.0 eV, with 1 hole between them for every 12 atoms.", "By the formula's charges, there are holes on its Ag or its anions, which r²SCAN may spread too far. So the real crystal may have moments or a gap, as most other salts with such holes do in our calculations."]}, "run_times": {"relaxation_and_ground_state": ["The learned potential PET-MAD, first guess at the structure, which DFT may not use (12 atoms): 14 s on 4 vCPUs (Intel Xeon).", "r²SCAN single point, 4 runs (12 atoms): from 14 s (180 k-points, light settings) to 28 s (4×4×4 k-mesh, spin-polarised) on 4 vCPUs (Intel Xeon), summing to 76 s.", "r²SCAN single point, 8 runs: from 10 s (12 atoms, 567 k-points) to 73 s (24 atoms, 90 k-points, spin-polarised, light settings) on 16 vCPUs (Intel Xeon), summing to 3.0 min.", "r²SCAN relaxation (12 atoms, 240 k-points, 5 steps): 42 s on 16 vCPUs (Intel Xeon).", "r²SCAN single point with band energies (12 atoms, 294 k-points, bands at 376 k-points): 16 s on 16 vCPUs (Intel Xeon).", "Together these used 70 vCPU-minutes."]}}